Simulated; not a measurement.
{"formula": "SrCa7Mn5Ti3O24", "space_group": "Cm", "property": "magnetic ground state among collinear orders", "method": {"name": "r²SCAN+U (U = 1.7 eV on Mn and 1.4 eV on Ti)", "program": "dft", "known_error": "On oxides and halides with a U in our tests, it told rightly whether a magnet has a net moment or is an antiferromagnet in 158 of 184, missed measured ordered moments by 0.3 μB on average, and gave an order to 10 of 11 that really have none. Its competing phases and elements may have used any of our builds. Put on one zero, their energies agreed within 0.13 meV per atom in nine of ten, but about one magnetic run in fifty ended in another state."}, "notes": ["The moments are spins alone, and a site's is that within a sphere whose radius is about 0.4 of its atom's shortest bond.", "A label such as Mn1 counts that element's sites, in the structure's order.", "In our tests on oxides, the gap in r²SCAN with a U missed measured ones by 0.5 eV on average, and was about as often too wide as too narrow."], "caution": "Some of these results are doubtful; see the notes after them.", "structure": {"cell": {"a": 10.748, "b": 10.671, "c": 7.506, "beta": 90.05}, "sites": [["Sr", "2a", 0.0015, 0, 0.0005], ["Ca", "2a", -0.0056, 0, 0.5084], ["Ca", "2a", 0.4926, 0, 0.5091], ["Ca", "2a", 0.5024, 0, 1.0011], ["Ca", "4b", 0.2513, 0.2457, 0.5091], ["Ca", "4b", 0.2444, 0.2485, 1.0011], ["Mn", "2a", 0.2493, 0, 0.2564], ["Mn", "2a", 0.2495, 0, 0.7539], ["Mn", "2a", 0.7465, 0, 0.7537], ["Mn", "4b", 0.4984, 0.2486, 0.7538], ["Ti", "2a", 0.7467, 0, 0.256], ["Ti", "4b", 0.4983, 0.2488, 0.2563], ["O", "2a", 0.2106, 0, 0.506], ["O", "2a", 0.2859, 0, 0.0035], ["O", "2a", 0.7783, 0, -0.0012], ["O", "2a", 0.7085, 0, 0.5099], ["O", "4b", 0.1227, 0.3749, 0.2139], ["O", "4b", 0.1224, 0.3752, 0.7994], ["O", "4b", 0.1279, 0.1283, 0.7882], ["O", "4b", 0.129, 0.1259, 0.2232], ["O", "4b", 0.3723, 0.1223, 0.294], ["O", "4b", 0.3732, 0.3748, 0.71], ["O", "4b", 0.3737, 0.3749, 0.2948], ["O", "4b", 0.3745, 0.124, 0.7131], ["O", "4b", 0.4619, 0.251, -0.0008], ["O", "4b", 0.5345, 0.2456, 0.5101]], "relaxed_in": "r²SCAN+U (U = 1.7 eV on Mn and 1.4 eV on Ti)", "starting_structure": "a calculated one from the Materials Project"}, "values": {"magnetic_order": "ferrimagnetic", "kind_of_order_is_decided_in_this_method": false, "net_moment_μB_per_formula_unit": 3.0, "magnetisation_T": 0.081, "site_moments_μB": {"Mn1": 2.55, "Mn2": 2.58, "Mn3": 2.53, "Mn4": -2.53}, "list_of_orders": [{"order": "the ground state's order (spins opposed in none of the Mn1–Mn2 pairs at 3.74 Å, all of the Mn3–Mn4 pairs at 3.76 Å, none of the Mn1–Mn2 pairs at 3.77 Å, all of the Mn2–Mn4 pairs at 3.77 Å and all at 3.81 Å)", "energy_meV_per_magnetic_atom": -15.6}, {"order": "spins opposed in none of the Mn1–Mn2 pairs at 3.74 Å, all of the Mn3–Mn4 pairs at 3.76 Å, all of the Mn1–Mn2 pairs at 3.77 Å, all of the Mn2–Mn4 pairs at 3.77 Å and all at 3.81 Å", "energy_meV_per_magnetic_atom": -14.7}, {"order": "spins opposed in all of the Mn1–Mn2 pairs at 3.74 Å, all of the Mn3–Mn4 pairs at 3.76 Å, all of the Mn1–Mn2 pairs at 3.77 Å, all of the Mn2–Mn4 pairs at 3.77 Å and all at 3.81 Å", "energy_meV_per_magnetic_atom": -14.4}, {"order": "parallel spins", "energy_meV_per_magnetic_atom": 0}]}, "ground_state": {"method": "r²SCAN+U", "program": "dft", "energy_above_hull_meV_per_atom": 22}, "notes_on_the_results": {"notes": ["By their coarse meshes of k-points, the list's energies can be several meV off.", "The crystal's relaxation moved far from the starting structure.", "The magnetic order is undecided, since the lowest states are too close to rank with confidence. One of them has opposed spins and no net moment, and the values are for another. Spins are parallel out to 3.73 Å, and opposed in all of the Mn3–Mn4 pairs at 3.76 Å and in all of the Mn2–Mn4 pairs at 3.77 Å. The pairs that O bridges at over 140° are Mn–O–Mn at 3.73 Å (155°), all parallel; Mn–O–Mn at 3.77 Å (157 to 162°), 4/5 opposed; and Mn–O–Mn at 3.81 Å (160 to 164°), all opposed.", "This is the lowest state found from 38 collinear starts. The list's distances and energies, per Mn, are from rougher runs with fewer k-points, on the structure relaxed from parallel spins. With the two compared states relaxed and with the full k-points, this state lies 17.3 meV per Mn below parallel spins. The gap depends on the order: in r²SCAN+U and on the same k-points, another state, with opposed spins and no net moment, has a gap that is 0.24 eV wider. The list leaves out further states, from −14.0 up."]}}